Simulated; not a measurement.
{"formula": "Cr2UTcO8", "space_group": "Cmmm", "property": "orbital make-up of the electronic states", "method": {"name": "r²SCAN+U (U = 1 eV on Cr and 1 eV on uranium), with Löwdin's projections of the states", "program": "dft", "known_error": "We haven't tested it with a U on an f shell, and without a U another choice of orbitals often changes a share by 10 to 60% of itself, and typically moves a centre by 0.1 eV, or by 0.3 for an early metal's d and 0.7 for a metal's p."}, "notes": ["The DFT code projects the states on free atoms' orbitals, made orthogonal by Löwdin's method, and our own script averages over energy, so counts and shares are approximate.", "A shell's centre is the mean energy of the middle 80% of its filled states, over all its element's atoms, and its marks are the means around their 10% and 90% points. Its count includes its share of the bonds, so a formally empty shell has one too.", "What a shell has below the lowest energy that is counted, as in the 2s bands of N, O and F, is left out, so its count can be short.", "Energies are from the valence-band top, and states are counted down to −12 eV. A shell may have gaps between its marks, so its centre is a mean and needn't be a level. Weight in a distant band can pull a mark far out, and the centre too.", "The U lowers the filled states of the shell that it acts on and raises the empty ones, so these figures depend on its size.", "In reality the 5f states of U are much changed by spin–orbit coupling and by correlation, which are left out, so their figures are only a rough guide.", "The shares of the highest filled and the lowest empty state are means over any states that are degenerate with them. Those within 0.3 eV can differ, since a flatter band nearby can outweigh that state.", "The rest of the states lies in shells that aren't named, such as most elements' outer s, or in no orbital, as between the atoms. Most metals' empty p shells aren't projected on, so their neighbours' counts and shares take in part of that weight.", "The d shell of U is wide enough to take in part of the neighbours' states, so its weight in the filled states can be too high.", "The remaining notes are on the crystal's structure and ground state.", "r²SCAN+U can choose the wrong magnetic order, or give one to a crystal that really has none."], "caution": "The crystal's structure or ground state is in some doubt; see the notes after the results.", "values": {"filled_shells": {"Cr 3d": {"electrons_per_atom": 4.0, "centre_eV": -3.56, "lower_mark_eV": -6.6, "upper_mark_eV": -1.5}, "U 6d": {"electrons_per_atom": 1.6, "centre_eV": -5.9, "lower_mark_eV": -7.3, "upper_mark_eV": -3.2}, "U 5f": {"electrons_per_atom": 2.4, "centre_eV": -3.77, "lower_mark_eV": -6.0, "upper_mark_eV": -1.1}, "Tc 4d": {"electrons_per_atom": 4.8, "centre_eV": -3.96, "lower_mark_eV": -7.3, "upper_mark_eV": -0.7}, "O 2p": {"electrons_per_atom": 4.8, "centre_eV": -4.84, "lower_mark_eV": -7.0, "upper_mark_eV": -2.6}}, "shares_within_0.3_eV_of_the_valence_band_top_percent": {"Tc 4d": 62, "O 2p": 22, "U 5f": 7, "Cr 3d": 3, "U 6d": 3, "the rest": 2}, "shares_within_0.3_eV_of_the_conduction_band_bottom_percent": {"U 5f": 54, "Tc 4d": 25, "O 2p": 16, "Cr 3d": 4, "the rest": 1}, "shares_of_the_highest_filled_state_percent": {"Tc 4d": 67, "O 2p": 25, "U 6d": 3, "Cr 3d": 2, "the rest": 2}, "shares_of_the_lowest_empty_state_percent": {"Tc 4d": 45, "O 2p": 32, "U 5f": 15, "Cr 3d": 6, "the rest": 3}}, "structure": {"cell": {"a": 6.515, "b": 6.729, "c": 6.127}, "sites": [["Cr", "4k", 0, 0, 0.2605], ["U", "2b", 0.5, 0, 0], ["Tc", "2c", 0.5, 0, 0.5], ["O", "4g", 0.1876, 0, 0], ["O", "4h", 0.2037, 0, 0.5], ["O", "8n", 0, 0.2916, 0.261]], "relaxed_in": "r²SCAN+U (U = 1 eV on Cr and 1 eV on uranium)", "starting_structure": "a calculated one from the Alexandria database"}, "ground_state": {"method": "r²SCAN+U", "program": "dft", "energy_above_hull_meV_per_atom": 68, "magnetic_order": "antiferromagnetic"}, "notes_on_the_results": {"notes": ["The remaining notes are on the crystal's structure and ground state.", "The electrons with a U may settle in several states, and this is the lowest that a search found in this cell.", "The crystal has moments on Tc, which has no U, and in our tests on such compounds so narrow a gap in r²SCAN+U was typically a seventh of HSE06's."]}, "run_times": {"this_property": ["r²SCAN+U single point with density of states (24 atoms, 5×5×5 k-mesh, 9×9×9 k-mesh for the density of states, spin-polarised): 30 s on 16 vCPUs (AMD EPYC)."]}}